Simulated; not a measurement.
{"formula": "Sc2AlCrS6", "space_group": "R3", "property": "orbital make-up of the electronic states", "method": {"name": "r²SCAN, with Löwdin's projections of the states", "program": "our DFT code", "known_error": "In our tests on 61 crystals, our DFT code and VASP agreed within 0.05 eV on a centre and 1 point on a share nine times in ten, but another choice of orbitals often changes a share by 10 to 60% of itself, and typically moves a centre by 0.1 eV, or by 0.3 for an early metal's d and 0.7 for a metal's p."}, "notes": ["Our DFT code projects the states on free atoms' orbitals, made orthogonal by Löwdin's method, and our own script averages over energy, so counts and shares are approximate.", "A shell's centre is the mean energy of the middle 80% of its filled states, over all its element's atoms, and its marks are the means around their 10% and 90% points. Its count includes its share of the bonds, so a formally empty shell has one too.", "Energies are from the valence-band top, and states are counted down to −17 eV. A shell may have gaps between its marks, so its centre is a mean and needn't be a level. Weight in a distant band can pull a mark far out, and the centre too.", "The shares of the highest filled and the lowest empty state are means over any states that are degenerate with them. Those within 0.3 eV can differ, since a flatter band nearby can outweigh that state.", "The rest of the states lies in shells that aren't named, such as most elements' outer s, or in no orbital, as between the atoms. Most metals' empty p shells aren't projected on, so their neighbours' counts and shares take in part of that weight.", "The d shell of Sc is wide enough to take in part of the neighbours' states, so its weight in the filled states can be too high.", "The remaining notes are on the crystal's structure and ground state.", "r²SCAN can choose the wrong magnetic order, or give one to a crystal that really has none."], "caution": "The crystal's structure or ground state is in some doubt; see the notes after the results.", "values": {"filled_shells": {"Sc 3d": {"electrons_per_atom": 1.6, "centre_eV": null, "lower_mark_eV": null, "upper_mark_eV": -1.0}, "Al 3p": {"electrons_per_atom": 1.7, "centre_eV": null, "lower_mark_eV": null, "upper_mark_eV": -2.2}, "Cr 3d": {"electrons_per_atom": 4.7, "centre_eV": -2.12, "lower_mark_eV": -4.8, "upper_mark_eV": -0.6}, "S 3p": {"electrons_per_atom": 4.8, "centre_eV": -2.47, "lower_mark_eV": -4.6, "upper_mark_eV": -0.7}}, "shares_within_0.3_eV_of_the_valence_band_top_percent": {"S 3p": 74, "Cr 3d": 19, "Sc 3d": 4, "Al 3p": 1, "the rest": 3}, "shares_within_0.3_eV_of_the_conduction_band_bottom_percent": {"Cr 3d": 45, "S 3p": 23, "Sc 3d": 18, "Al 3p": 1, "the rest": 12}, "shares_of_the_highest_filled_state_percent": {"S 3p": 92, "Sc 3d": 3, "Al 3p": 1, "Cr 3d": 1, "the rest": 3}, "shares_of_the_lowest_empty_state_percent": {"Cr 3d": 46, "S 3p": 21, "Sc 3d": 18, "Al 3p": 1, "the rest": 14}, "other_spins_edge_below_the_valence_band_top_eV": 0.02, "other_spins_edge_above_the_conduction_band_bottom_eV": 0.39, "top_and_bottom_have_opposite_spins": false}, "structure": {"cell": {"a": 6.273, "c": 16.842}, "sites": [["Sc", "3a", 0, 0, 0], ["Sc", "3a", 0, 0, 0.4963], ["Al", "3a", 0, 0, 0.1947], ["Cr", "3a", 0, 0, 0.6901], ["S", "9b", 0.0364, 0.3476, 0.265], ["S", "9b", 0.0397, 0.6945, 0.7664]], "relaxed_in": "r²SCAN", "starting_structure": "a calculated one from the Alexandria database"}, "ground_state": {"method": "r²SCAN", "program": "our DFT code", "energy_above_hull_meV_per_atom": 94, "magnetic_order": "ferromagnetic"}, "notes_on_the_results": {"notes": ["Part of Sc 3d lies far down, among the s bands, which pull its lower mark down to −9.9 eV, and can pull its centre too, which comes out at −3.05 eV, so neither is given as a value.", "Part of Al 3p lies far down, among the s bands, which pull its lower mark down to −12.6 eV, and can pull its centre too, which comes out at −7.29 eV, so neither is given as a value.", "The remaining notes are on the crystal's structure and ground state.", "Without a U, the gap in r²SCAN of a compound with moments on an open d shell can be several times too narrow."]}, "run_times": {"this_property": ["Our DFT code, r²SCAN single point with density of states (10 atoms, 5×5×5 k-mesh, 11×11×11 k-mesh for the density of states, spin-polarised): 51 s on 16 vCPUs (AMD EPYC)."]}}